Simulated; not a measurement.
{"formula": "RbNdW2O8", "space_group": "C2/c", "property": "refractive index and optical absorption", "method": {"name": "r²SCAN by independent particles, moved to HSE06's gap, without excitons, local fields, phonons or spin–orbit coupling", "program": "our DFT code"}, "notes": ["If p, d or f levels of W form a band edge, spin–orbit coupling mixes them, which can brighten a weak or forbidden transition, though not one that parity forbids. The 4f electrons of Nd are held in the core, so every transition from or to them is missing, and the real crystal can absorb light below these onsets.", "The onsets share the error of HSE06's gap. In our tests on 35 oxides of early transition metals to which it gave over 4 eV, HSE06's gap was always wider than the measured one, mostly an edge of absorption, by 1.0 eV on average.", "Coordinates of k are in the reciprocal axes of the conventional cell.", "The remaining notes are on the crystal's structure and ground state.", "Nd is calculated as trivalent, with its 4f electrons held in the core, so their moment and levels are left out. Its PAW file is pslibrary's, regenerated with an added f projector that was set by agreement with VASP.", "The gap in r²SCAN is usually too narrow, but the 4f levels that are left out, above all Pr's and Tb's, can really lie inside a wide gap, and make the real one narrower still.", "The ground state's values with spin–orbit coupling are our DFT code's without it, plus the changes that VASP finds in r²SCAN, since our DFT code can't add it with our PAW files that hold 4f electrons in the core."], "values": {"refractive_index_at_long_wavelengths": 2.04, "electronic_permittivity": 4.17, "refractive_index_at_589_nm": 2.09, "refractive_index_at_589_nm_by_polarisation": {"at 59° from c": 2.06, "at 19° from a": 2.1, "along b": 2.1}, "birefringence_at_long_wavelengths": 0.043, "birefringence_at_589_nm": 0.046, "abbe_number": 32, "onset_of_direct_absorption_at_1_per_μm_eV": 5.39, "onset_above_band_gap_eV": 0.09, "onset_of_direct_absorption_at_10_per_μm_eV": 5.52, "direct_absorption_at_589_nm_per_μm": 0, "efficiency_of_an_ideal_solar_cell_0.5_μm_thick_by_direct_absorption_percent": 0.0}, "structure": {"cell": {"a": 10.822, "b": 10.681, "c": 7.685, "beta": 130.58}, "sites": [["Rb", "4e", 0, 0.1974, 0.25], ["Nd", "4e", 0, 0.7729, 0.25], ["W", "8f", 0.1921, 0.4992, 0.7325], ["O", "8f", 0.0249, 0.3947, 0.9757], ["O", "8f", 0.132, 0.0751, 0.6926], ["O", "8f", 0.1869, 0.4302, 0.4366], ["O", "8f", 0.2326, 0.1563, 0.137]], "relaxed_in": "r²SCAN", "starting_structure": "a calculated one from the Materials Project"}, "ground_state": {"method": "r²SCAN", "program": "our DFT code", "energy_above_hull_meV_per_atom": 0, "magnetic_order_without_4f_moments": "none"}, "notes_on_the_results": {"notes": ["Every transition is moved up by 1.07 eV, which makes the least direct gap 5.31 eV, as in HSE06. That is also its band gap, to within 0.02 eV.", "The transition across r²SCAN's least direct gap, at a point near k = (0, 0.5, 0), is forbidden or nearly so: its Kane energy 2|p|²/m is under 0.01 eV. The first transition at that point whose mean Kane energy is 1 eV or more lies 0.24 eV higher.", "The polarisations' onsets lie close together: their spread, from where one reaches 1 per μm to where all do, is 0.08 eV.", "Up to 12 eV, the mean ε₂, smoothed, has peaks of 7.4 at 6.4 eV and 4.9 at 10.5 eV."], "on_the_method": {"known_error": "We have no test with 4f electrons held in the core, and in our tests on 54 other crystals with direct gaps over 1.2 eV, it missed the refractive index measured below the gap by 3% on average."}}, "run_times": {"this_property": ["Our DFT code, HSE06 single point with band energies (24 atoms, 16 k-points, bands at 5 k-points): 1.9 min on 16 vCPUs (AMD EPYC).", "Our DFT code, r²SCAN single point with independent-particle optics, 2 runs (24 atoms, 60 k-points): 37 s (1 k-point for the optics, 72 empty bands) and 11 min (103 empty bands) on 4 vCPUs (AMD EPYC).", "Together these used 76 vCPU-minutes."]}}